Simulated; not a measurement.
{"formula": "Ag5SbS4", "space_group": "Cmc2_1", "property": "an insulator's gap by self-consistent GW, with excitons in the screening", "method": {"name": "QSGW with the vertex, starting from the crystal as relaxed in r²SCAN", "program": "VASP 6.6.1; our DFT code", "as_run": ["QSGW with the vertex, by VASP on top of our DFT code's G₀W₀, on the structure that r²SCAN relaxed in our DFT code, without spin–orbit coupling or phonons. Starting from HSE06, the levels and orbitals are iterated in both G and the screening, first plainly and then with the attraction between electrons and holes in the screening."], "by_quantity": ["band gap, least direct gap: QSGW with the vertex"], "in_general": "Quasiparticle self-consistent GW, with a vertex that adds the attraction between electrons and holes to its screening, and so removes most of plain QSGW's excess. A like method missed measured gaps by 0.3 eV on average over 101 crystals (Großmann and colleagues, 2025). Spin–orbit coupling and phonons, which both narrow gaps, are left out. Our DFT code calculates the first step and VASP the further cycles. Our own scripts extrapolate the first step in plane waves and k-points, add the cycles' change, corrected for their coarse mesh, and interpolate onto denser bands.", "caveats": ["The vertex's step is from 4 k-points, with 84 filled bands and 29 empty ones. The numerical error is about ±0.17 eV, its largest part from the vertex's bands and cycles."]}, "notes": ["QSGW with the vertex, by VASP on top of our DFT code's G₀W₀, on the structure that r²SCAN relaxed in our DFT code, without spin–orbit coupling or phonons. Starting from HSE06, the levels and orbitals are iterated in both G and the screening, first plainly and then with the attraction between electrons and holes in the screening.", "The attraction between electrons and holes makes the electrons screen more strongly, and that is what narrows the gap."], "structure": {"cell": {"a": 7.79, "b": 12.387, "c": 8.811}, "sites": [["Ag", "4a", 0, 0.1426, 0], ["Ag", "8b", 0.1927, 0.0592, 0.3485], ["Ag", "8b", 0.1845, 0.3776, 0.161], ["Sb", "4a", 0, 0.3267, 0.5645], ["S", "4a", 0, 0.0254, 0.6522], ["S", "4a", 0, 0.4843, 0.9713], ["S", "8b", 0.2318, 0.2659, 0.3974]], "relaxed_in": "r²SCAN", "starting_structure": "a measured one from the Crystallography Open Database"}, "values": {"band_gap_by_QSGW_with_the_vertex_in_eV": 1.75, "least_direct_gap_by_QSGW_with_the_vertex_in_eV": 1.75}, "notes_on_the_results": {"notes": ["Band gap by QSGW with the vertex: 1.75 eV, direct, at Γ.", "Between the two edge states HSE06 gives a gap of 1.56 eV, one step of GW from it gives 1.70, QSGW gives 1.89 and QSGW with the vertex gives 1.75.", "Spin–orbit coupling narrows r²SCAN's gap by 0.03 eV, which isn't included."], "on_the_method": {"uncertainty_of_the_calculation": {"band gap": "0.17 eV"}}}, "run_times": {"this_calculation": ["Our DFT code, G₀W₀@HSE06 quasiparticle energies with their ground state, 2 runs (20 atoms, 1,099 bands, 100 eV screening cutoff): 69 s (8 k-points) and 2.6 min (16 k-points) on 16 vCPUs (AMD EPYC).", "Our DFT code, G₀W₀@r²SCAN quasiparticle energies with their ground state, 2 runs (20 atoms, 2 k-points): 26 s (1,099 bands, 100 eV screening cutoff) and 55 s (1,179 bands, 105 eV screening cutoff) on 4 vCPUs (Intel Xeon).", "Our DFT code, G₀W₀@r²SCAN quasiparticle energies with their ground state (20 atoms, 2 k-points, 2,186 bands, 165 eV screening cutoff): 31 s on 16 vCPUs (AMD EPYC).", "Our DFT code, G₀W₀@r²SCAN quasiparticle energies with their ground state (20 atoms, 2 k-points, 4,187 bands, 260 eV screening cutoff): 1.9 min on 60 vCPUs (AMD EPYC).", "Our DFT code, r²SCAN single point with band energies, 2 runs (20 atoms, 36 k-points): 21 s (bands at 4 k-points) and 23 s (bands at 1 k-point) on 4 vCPUs (Intel Xeon).", "Our DFT code, r²SCAN+SOC single point with band energies (20 atoms, 36 k-points, with a search for the band edges over many further k-points): 61 s on 16 vCPUs (AMD EPYC)."]}}